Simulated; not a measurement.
{"formula": "CaIn2S4", "space_group": "Imma", "property": "band gap", "method": {"name": "HSE06, without phonons or spin–orbit coupling, but for the values that name the coupling", "program": "dft", "known_error": "In our tests on 150 semiconductors to which it gave 1 to 4 eV, HSE06 missed the measured gap by 0.3 eV on average, and was up to about 1 eV too narrow in ionic ones."}, "structure": {"cell": {"a": 7.75, "b": 7.957, "c": 10.994}, "sites": [["Ca", "4c", 0.25, 0.25, 0.25], ["In", "4a", 0, 0, 0], ["In", "4e", 0, 0.25, 0.6381], ["S", "8h", 0, 0.0064, 0.2368], ["S", "8i", 0.2342, 0.25, 0.997]], "relaxed_in": "r²SCAN", "starting_structure": "a calculated one from the Materials Project"}, "values": {"band_gap_eV": 1.38, "gap_type": "direct", "valence_top_at": "Γ", "conduction_bottom_at": "Γ", "least_direct_gap_eV": 1.38, "band_gap_with_spin_orbit_eV": 1.38}, "measured": ["Measured on CaIn2S4 (Fd-3m): band gap 1.98 eV.", "Measured on CaIn2S4 (Fd-3m): optical gap 2.03 eV (powder, direct, hydrothermal microspheres, UV-Vis DRS Tauc plot)."], "ground_state": {"method": "r²SCAN", "program": "dft", "energy_above_hull_meV_per_atom": 45, "band_gap_eV": 0.88, "magnetic_order": "none"}, "notes_on_the_results": {"notes": ["Spin–orbit coupling doesn't change the gap in r²SCAN on this structure, and so is taken not to change HSE06's."]}, "run_times": {"this_property": ["HSE06 single point with band energies (14 atoms, 48 k-points, bands at 2 k-points): 24 s on 16 vCPUs (AMD EPYC).", "r²SCAN+SOC single point with band energies (14 atoms, 48 k-points, with a search for the band edges over many further k-points): 14 s on 16 vCPUs (AMD EPYC).", "Together these used 10 vCPU-minutes.", "Of these, the runs added for a study of the band edges with spin–orbit coupling (methods run: r²SCAN+SOC) used 3.7 vCPU-minutes.", "A calculation may also rest on runs that weren't added for it."]}}